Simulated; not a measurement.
{"formula": "HfRhZnAl", "space_group": "F-43m", "property": "band gap", "method": {"name": "HSE06, without phonons or spin–orbit coupling", "program": "dft", "known_error": "In our tests HSE06 closed several narrow gaps, of up to 0.3 eV, and an optical one of 0.75 eV. A zero can also be false where the real crystal has a lower symmetry."}, "values": {"band_gap_eV": 0.0}, "structure": {"cell": {"a": 6.292}, "sites": [["Hf", "4a", 0, 0, 0], ["Rh", "4c", 0.25, 0.25, 0.25], ["Zn", "4d", 0.75, 0.75, 0.75], ["Al", "4b", 0.5, 0.5, 0.5]], "relaxed_in": "r²SCAN", "starting_structure": "a calculated one from the Alexandria database"}, "ground_state": {"method": "r²SCAN", "program": "dft", "energy_above_hull_meV_per_atom": 79, "band_gap_eV": 0.0, "band_gap_with_spin_orbit_eV": 0.0, "magnetic_order": "none"}, "run_times": {"this_property": ["HSE06 single point with band energies (4 atoms, 6×6×6 k-mesh, bands at 3 k-points): 9 s on 16 vCPUs (AMD EPYC)."]}}